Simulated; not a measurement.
{"formula": "Y2MgAu3Ga4", "space_group": "P-4m2", "property": "plasma frequency and Fermi velocity", "method": {"name": "r²SCAN", "program": "The DFT code and BoltzTraP2 26.3.1", "known_error": "In our tests on 28 metals, its plasma frequencies missed the measured ones by 13% in the median and were mostly too high, most of all in the magnets Fe and FeSn, at 1.7 and 2.6 times the measured."}, "notes": ["BoltzTraP2 interpolated the bands from 654 irreducible k-points. The sums over the Fermi surface are at 300 K, without spin–orbit coupling. The plasma frequency is Drude's, unscreened. All electrons are taken to have one mean free path λ, which isn't calculated. Correlations that make electrons heavier are left out."], "structure": {"cell": {"a": 4.146, "c": 11.427}, "sites": [["Y", "2g", 0, 0.5, 0.2525], ["Mg", "1a", 0, 0, 0], ["Au", "1b", 0.5, 0.5, 0], ["Au", "2g", 0, 0.5, 0.6375], ["Ga", "1c", 0.5, 0.5, 0.5], ["Ga", "1d", 0, 0, 0.5], ["Ga", "2g", 0, 0.5, 0.8542]], "relaxed_in": "r²SCAN", "starting_structure": "a calculated one from the Alexandria database"}, "values": {"plasma_frequency_eV": 5.01, "rms_fermi_velocity_1e5_m_per_s": 6.62, "resistivity_times_mean_free_path_1e-16_ohm_m2": 14.0, "lowest_plasma_frequency_eV": 4.08, "highest_plasma_frequency_eV": 5.41, "resistivity_times_mean_free_path_along_best_axis_1e-16_ohm_m2": 12.3, "resistivity_times_mean_free_path_along_worst_axis_1e-16_ohm_m2": 19.4}, "ground_state": {"method": "r²SCAN", "program": "dft", "energy_above_hull_meV_per_atom": 50, "magnetic_order": "none"}, "notes_on_the_results": {"notes": ["The plasma frequency is 5.41 eV in the ab plane and 4.08 along c, with a root mean square of 5.01. On their own k-mesh, these sums have 0.43 states per eV and atom at the Fermi level.", "The resistivity times λ is 12.3 × 10⁻¹⁶ Ω m² in the ab plane and 19.4 along c, with a harmonic mean of 14.0."]}, "run_times": {"this_property": ["r²SCAN single point with band energies (10 atoms, 256 k-points, bands at 50 k-points): 44 s on 4 vCPUs (Intel Xeon).", "r²SCAN single point with band energies, 6 runs (10 atoms, 256 k-points): from 8 s (bands at 105 k-points) to 65 s (bands at 320 k-points) on 16 vCPUs, summing to 2.9 min.", "BoltzTraP2, band interpolation and Boltzmann transport, 4 runs (10 atoms, 7 bands): from 8 s (270 irreducible k-points) to 11 s (105 irreducible k-points) on 4 vCPUs (Intel Xeon), summing to 37 s.", "Together these used 52 vCPU-minutes."]}}